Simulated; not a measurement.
{"formula": "La4Pt2Au", "space_group": "I4_1/amd", "property": "electric field gradients and quadrupole couplings", "method": {"name": "r²SCAN", "program": "dft", "known_error": "These runs use's own PAW data, which differ from the ground state's."}, "notes": ["The gradients are for atoms at rest. Vzz is the tensor's principal value of largest size. A coupling is the size of eQVzz/h, for the isotope's tabulated quadrupole moment Q (Stone, IAEA, INDC(NDS)-0833, 2021).", "Spin–orbit coupling is left out, which can move the gradients at and beside Pt and Au. In our tests it moved some heavy elements' by next to nothing, and Bi's in Bi₂Se₃ by over half.", "We haven't compared a gradient at Pt with measurement, so the known error doesn't cover it."], "caution": "Some of these results are doubtful; see the notes after them.", "values": {"sites": {"La": {"Vzz_1e21_V_per_m2": 2.48, "asymmetry": 0.77, "isotope": "139La", "quadrupole_coupling_size_MHz": 12.3, "highest_NQR_line_MHz": 2.48}, "Pt": {"Vzz_1e21_V_per_m2": 19.6, "asymmetry": 0.46}, "Au": {"Vzz_1e21_V_per_m2": -16.3, "asymmetry": 0.0, "Vzz_axis": "along c", "isotope": "197Au", "quadrupole_coupling_size_MHz": 216, "highest_NQR_line_MHz": 108}}}, "structure": {"origin_choice": 2, "cell": {"a": 9.512, "c": 9.522}, "sites": [["La", "16h", 0, 0.0606, 0.7043], ["Pt", "8c", 0, 0, 0], ["Au", "4b", 0, 0.25, 0.375]], "relaxed_in": "r²SCAN", "starting_structure": "a calculated one from the Alexandria database"}, "ground_state": {"method": "r²SCAN", "program": "dft", "energy_above_hull_meV_per_atom": 80, "magnetic_order": "none"}, "notes_on_the_results": {"notes": ["By Löwdin's projections in the DFT code, Au's d orbitals hold 9.56 electrons, and dxy + dx²−y² − (dxz + dyz)/2 − dz² is −0.05, with z along the axis of Vzz. These counts move charge from anions to cations, so they compare only between sites with like neighbours, and to about 0.03 electron. A positive imbalance makes Vzz more positive, but uneven p orbitals, which aren't counted, often outweigh it.", "The gradient at Pt is what is left of large parts that cancel.", "The gradient at Au is less sure than the known error says. Those of linear gold(I) were 11 to 38% too small, and those of square-planar gold(III) up to 1.9 mm/s off, most of all where the measured one is near zero.", "At La and Pt, a coarser mesh of k-points may change the gradient by up to a quarter, or by 0.04 × 10²¹ V/m² where it is small."]}, "run_times": {"this_property": ["r²SCAN single point with electric field gradients (14 atoms, 8×8×8 k-mesh): 1.8 min on 4 vCPUs (Intel Xeon).", "r²SCAN single point with electric field gradients on a coarser k-mesh as a check (14 atoms, 6×6×6 k-mesh): 67 s on 4 vCPUs (Intel Xeon).", "r²SCAN single point (14 atoms, 6×6×6 k-mesh): 78 s on 4 vCPUs (Intel Xeon).", "Together these used 17 vCPU-minutes."]}}